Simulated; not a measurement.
{"formula": "BaSr(SeO3)2", "space_group": "R-3", "property": "relaxed structure and formation energy", "method": {"name": "r²SCAN", "program": "dft", "known_error": "On oxides and halides in our tests, it missed measured formation enthalpies by 0.07 eV per atom and volumes by 1% on average. Its competing phases and elements may have used any of our builds. Put on one zero, their energies agreed within 0.13 meV per atom in nine of ten, but about one magnetic run in fifty ended in another state."}, "notes": ["A learned potential took the relaxation's first steps, and DFT finished it. No distortion of lower symmetry was looked for, except any that an order of spins or orbitals brings, so the crystal may be unstable against one.", "The hull is built from a list of measured and predicted phases of these elements, in the same method. Most of those were relaxed by a learned potential and then loosely by DFT, which in a few left the potential's cell as it was.", "The formation energy is relative to bcc Ba, fcc Sr (ferromagnetic in r²SCAN, unlike the real metal; the moments lower that metal by about 8 meV per Sr atom), trigonal Se and O₂ molecules.", "Our list of phases has no other structure of this formula, so none was compared.", "The gap in r²SCAN is typically 20 to 30% too narrow, by our tests."], "structure": {"cell": {"a": 5.862, "c": 18.12}, "sites": [["Ba", "3a", 0, 0, 0], ["Sr", "3b", 0, 0, 0.5], ["Se", "6c", 0, 0, 0.2084], ["O", "18f", 0.034, 0.2795, 0.2475]], "relaxed_in": "r²SCAN", "before_relaxation": {"source": "a calculated one from the Alexandria database", "space_group": "R-3", "cell": {"a": 5.911, "c": 18.642}, "sites": [["Ba", "3a", 0, 0, 0], ["Sr", "3b", 0, 0, 0.5], ["Se", "6c", 0, 0, 0.2084], ["O", "18f", 0.0296, 0.2809, 0.2466]]}}, "values": {"formation_energy_eV_per_atom": -1.964, "energy_above_hull_meV_per_atom": 95, "cohesive_energy_eV_per_atom": 4.56, "band_gap_eV": 4.72, "gap_is_direct": false, "least_direct_gap_eV": 4.98, "density_g_per_cm3": 4.42, "volume_Å3_per_atom": 17.97, "magnetic_order": "none", "dimensions_of_bonding": 3, "is_polar": false, "nearest_neighbours_Å": {"Se–O": 1.7, "Sr–O": 2.53, "Ba–O": 2.8}, "neighbours": {"Ba": "6 O at 2.80 Å [BaO₆ octahedron]", "Sr": "6 O at 2.53 Å [SrO₆ octahedron]", "Se": "3 O at 1.70 Å [SeO₃ trigonal pyramid]", "O": "1 Se at 1.70 Å, 1 Sr at 2.53 Å and 1 Ba at 2.80 Å"}, "lowest_mixture_of_other_formulas": [{"formula": "BaSeO3", "space_group": "P2_1/m", "share_of_atoms": 0.5, "formation_energy_eV_per_atom": -2.066, "structure_is_from": "the Materials Project"}, {"formula": "SrSeO3", "space_group": "P2_1/m", "share_of_atoms": 0.5, "formation_energy_eV_per_atom": -2.052, "structure_is_from": "the Materials Project"}], "energy_above_that_mixture_meV_per_atom": 95}, "notes_on_the_results": {"notes": ["Through its 6 O, Ba shares corners with 6 Sr and 6 Se. Through its 6 O, Sr shares corners with 6 Ba and 6 Se. Through its 3 O, Se shares corners with 3 Ba and 3 Sr.", "No moments survive from a start with parallel spins.", "The band gap is indirect, from the zone-boundary point k = (0, 0, 1.5) to a point near k = (0.54, −0.29, 0.91). The least direct gap lies at a point near k = (0.44, −0.21, 1.14). Here k is in the reciprocal axes of the conventional cell."]}, "run_times": {"relaxation_and_ground_state": ["The learned potential PET-MAD, first guess at the structure, which DFT may not use (10 atoms): 15 s on 4 vCPUs (AMD EPYC).", "r²SCAN single point, 2 runs (10 atoms): 8 s (4×4×4 k-mesh, spin-polarised) and 10 s (245 k-points) on 4 vCPUs (AMD EPYC).", "r²SCAN relaxation (10 atoms, 4×4×4 k-mesh, 6 steps): 14 s on 4 vCPUs (AMD EPYC).", "r²SCAN single point with band energies, 3 runs (10 atoms, 4×4×4 k-mesh): from 6 s (bands at 15 k-points) to 12 s (bands at 70 k-points) on 4 vCPUs (AMD EPYC), summing to 29 s.", "Together these used 5.1 vCPU-minutes."]}}